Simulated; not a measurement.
{"formula": "BaAlCr2O8", "space_group": "P1", "property": "refractive index and optical absorption", "method": {"name": "r²SCAN+U by independent particles, moved to HSE06's gap, without excitons, local fields, phonons or spin–orbit coupling", "program": "dft", "known_error": "We have no test on magnets, and in our tests on 54 other crystals with direct gaps over 1.2 eV, it missed the refractive index measured below the gap by 3% on average."}, "notes": ["HSE06 can hold up moments and open a false gap in a compound that is really a metal, as many with one d electron or a mixed valence are.", "The onsets share the error of HSE06's gap. In our tests on 44 magnetic insulators of 3d metals, HSE06 missed the measured gap, mostly an edge of absorption, by 0.7 eV on average, and was usually too wide.", "The remaining notes are on the crystal's structure and ground state.", "r²SCAN+U can choose the wrong magnetic order, or give one to a crystal that really has none.", "With a U, an order of the d orbitals can distort a crystal far more than it really does."], "caution": "Some of these results are doubtful; see the notes after them.", "values": {"refractive_index_at_long_wavelengths": 2.29, "electronic_permittivity": 5.23, "refractive_index_at_589_nm": 1.56, "refractive_index_at_589_nm_by_polarisation": {"at 30° from c": 0.61, "at 36° from a": 1.6, "at 54° from b": 2.08}, "birefringence_at_long_wavelengths": 0.414, "birefringence_at_589_nm": 1.469, "abbe_number": null, "onset_of_direct_absorption_at_1_per_μm_eV": 1.58, "onset_above_band_gap_eV": 0.02, "onset_of_direct_absorption_at_10_per_μm_eV": 1.58, "direct_absorption_at_589_nm_per_μm": 1.9, "efficiency_of_an_ideal_solar_cell_0.5_μm_thick_by_direct_absorption_percent": 20.0}, "structure": {"cell": {"a": 5.177, "b": 5.182, "c": 7.228, "alpha": 90.24, "beta": 90.13, "gamma": 119.89}, "sites": [["Ba", "1a", 0, 0, 0], ["Al", "1a", 0.9991, 0.0029, 0.4806], ["Cr", "1a", 0.3327, 0.6722, 0.7155], ["Cr", "1a", 0.6694, 0.3367, 0.2637], ["O", "1a", 0.0913, 0.3316, 0.6455], ["O", "1a", 0.231, 0.9149, 0.6522], ["O", "1a", 0.3198, 0.2373, 0.3323], ["O", "1a", 0.3363, 0.6712, 0.9398], ["O", "1a", 0.6742, 0.7745, 0.6462], ["O", "1a", 0.6761, 0.3528, 0.0341], ["O", "1a", 0.756, 0.0744, 0.3266], ["O", "1a", 0.9305, 0.6801, 0.3366]], "relaxed_in": "r²SCAN+U (U = 1 eV on Cr)", "starting_structure": "a calculated one from the Alexandria database"}, "ground_state": {"method": "r²SCAN+U", "program": "dft", "energy_above_hull_meV_per_atom": 81, "magnetic_order": "antiferromagnetic", "kind_of_order_is_decided_in_this_method": false}, "notes_on_the_results": {"notes": ["Every transition is moved up by 1.35 eV, which makes the least direct gap 1.58 eV, as in HSE06. The band gap in HSE06 is 1.56 eV, and without phonons nothing is absorbed between the two.", "The transition across r²SCAN+U's least direct gap is weak: its Kane energy 2|p|²/m is 0.03 eV, as a mean over polarisations. No transition at that point up to 3.0 eV higher has a mean Kane energy of 1 eV. But absorption is strong just above that gap, so the transition across the least direct gap doesn't describe the edge.", "Up to 9 eV, the mean ε₂, smoothed by 0.1 eV, has peaks of 9.8 at 1.7 eV, 3.7 at 5.0 eV and 6.2 at 6.8 eV.", "Light of 589 nm lies above the direct gap, so the index there is the real part of a complex one, which we haven't tested and which can change fast with the wavelength. The mean index rises by 1.1934 from 656 to 486 nm, for an Abbe number of 0.5, which doesn't count, since the crystal absorbs at or near those wavelengths.", "Sunlight (AM1.5G) offers 27.0 mA/cm² above the band gap of 1.56 eV, of which a film 500 nm thick on a mirror, with no reflection at its front, absorbs 17.4. With only the radiative loss of a perfect absorber with that gap, a film's efficiency would be 20.0%. That is as uncertain as the absorption near the edge.", "The shift exceeds the gap that it corrects, so the strength of the absorption near the edge is uncertain. Where that absorption is strong, the index is uncertain too, even at long wavelengths. In a magnet one shift for all transitions is crude, and those within an ion's own shell, which colour many such crystals, are missing.", "The remaining notes are on the crystal's structure and ground state.", "The crystal's relaxation began in space group P-3m1 with 12 atoms in the primitive cell, and didn't keep that symmetry.", "Against the structure on which the magnetic orders were first compared, the lowest one's relaxation strains the crystal by up to 2.9% and shifts atoms by up to 0.49 Å.", "In our tests on oxides of tetravalent or pentavalent Cr, so narrow a gap in r²SCAN with a U was typically a quarter of HSE06's. So it may be several times too narrow, though the only one that we could set against measurement was too wide."]}, "run_times": {"this_property": ["HSE06 single point with band energies (24 atoms, 24 k-points, bands at 7 k-points, spin-polarised): 2.1 min on 16 vCPUs (AMD EPYC).", "r²SCAN+U single point with independent-particle optics (24 atoms, 288 k-points, 144-point k-mesh for the optics, 191 bands, k·p interpolation between the k-points, spin-polarised): 5.9 min on 16 vCPUs (AMD EPYC).", "r²SCAN+U single point with independent-particle optics (24 atoms, 288 k-points, 1 k-point for the optics, 58 empty bands, spin-polarised): 7.4 min on 16 vCPUs (AMD EPYC).", "Together these used 4.1 vCPU-hours."]}}